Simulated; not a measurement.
{"formula": "LiAgZn2F8", "space_group": "Cmmm", "property": "effective masses", "method": {"name": "r²SCAN without spin–orbit coupling or phonons, as the bare bands' conductivity masses, averaged over each edge's carriers at 300 K", "program": "The DFT code and BoltzTraP2 26.3.1"}, "notes": ["A carrier's mass is the harmonic mean over directions.", "The distance to the next band is the least at one k-point, among the states within 0.1 eV of the edge.", "Values are capped at 50 mₑ. A heavier mass is only rough, and the interpolation's noise can make it far too light.", "Coordinates of k are in the reciprocal axes of the conventional cell."], "caution": "Some of these results are doubtful; see the notes after them.", "values": {"electron_mass_mₑ": 4.6, "electron_masses_by_direction_mₑ": {"along a": 2.9, "along c": 3.4, "along b": "over 50"}, "electron_density_of_states_mass_mₑ": 6.2, "effective_density_of_conduction_states_at_300_K_per_cm3": 3.8e+20, "conduction_bottom_at": "zone-boundary point k = (0, 0, 0.5)", "distance_to_the_next_conduction_band_eV": "over 5", "hole_mass_mₑ": 2.1, "hole_masses_by_direction_mₑ": {"along b": 0.71, "along a": 20, "along c": "over 50"}, "hole_density_of_states_mass_mₑ": 9.6, "effective_density_of_valence_states_at_300_K_per_cm3": 7.5e+20, "valence_top_at": "near k = (0, 0.47, 0.5)", "distance_to_the_next_valence_band_eV": 0.14}, "structure": {"cell": {"a": 6.814, "b": 7.24, "c": 6.011}, "sites": [["Li", "2a", 0, 0, 0], ["Ag", "2d", 0, 0, 0.5], ["Zn", "4l", 0, 0.5, 0.245], ["F", "4i", 0, 0.3159, 0], ["F", "4j", 0, 0.3266, 0.5], ["F", "8o", 0.1908, 0, 0.2547]], "relaxed_in": "r²SCAN", "starting_structure": "a calculated one from the Alexandria database"}, "ground_state": {"method": "r²SCAN", "program": "dft", "energy_above_hull_meV_per_atom": 54, "magnetic_order": "none"}, "notes_on_the_results": {"notes": ["Electrons, whose edge lies at the zone-boundary point k = (0, 0, 0.5): 2.88 mₑ along a, 3.40 along c and 64 along b, with a harmonic mean of 4.56. Their density-of-states mass, with all bands and valleys, is 6.16 mₑ. At the edge's own wavevector, the next band lies 6.17 eV higher. Among the states within 0.1 eV of the edge, that vertical distance falls to about 5.05 eV.", "Holes, whose edge lies at a point near k = (0, 0.47, 0.5): 0.71 mₑ along b, 20.5 along a and 110 along c, with a harmonic mean of 2.06. Their density-of-states mass, with all bands and valleys, is 9.64 mₑ. At the edge's own wavevector, the next band lies 0.68 eV lower. Among the states within 0.1 eV of the edge, that vertical distance falls to about 0.14 eV.", "The gap of these bands, 0.18 eV, is well under HSE06's with spin–orbit coupling, 1.66, so their edges may be other states than the real ones, or have other shapes.", "The remaining notes are on the crystal's structure and ground state.", "In r²SCAN, a gap as narrow as this crystal's is often half the real one, or less."], "on_the_method": {"known_error": "We have no test on bands as narrow as its electrons', whose masses depend strongly on the functional, and whose real carriers often hop as small polarons."}}, "run_times": {"this_property": ["r²SCAN single point with band energies (12 atoms, 150 k-points, bands at 75 k-points): 33 s on 4 vCPUs (Intel Xeon).", "r²SCAN single point with band energies, 4 runs (12 atoms, 150 k-points): from 11 s (bands at 258 k-points) to 18 s (bands at 288 k-points) on 16 vCPUs (Intel Xeon), summing to 57 s.", "BoltzTraP2, band interpolation and Boltzmann transport (12 atoms, 3 bands, 585 irreducible k-points): 4 s on 4 vCPUs (AMD EPYC).", "Together these used 18 vCPU-minutes."]}}